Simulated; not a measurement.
{"formula": "Nb4W2Ge3C3", "space_group": "C2/c", "property": "Bader charges", "method": {"name": "r²SCAN, with Bader's analysis of the density", "program": "our DFT code", "known_error": "In our tests on over 100 crystals, our DFT code's and VASP's mean charges of an element differed by 0.01 e in the median, and by about 0.3 e at most, in perchlorates, where our DFT code's match a calculation with all the electrons."}, "notes": ["A Bader charge is not an oxidation state: in a salt it's usually smaller, and in an alloy it also counts how the atoms share the space.", "Our own script averages the atoms' charges, and gives any maximum of the density on a bond between two like atoms of a non-metal or metalloid to those atoms.", "Electrons between the atoms, as in an electride, count as an atom's unless the density has a maximum there.", "The values leave out spin–orbit coupling."], "values": {"mean_charges_e": {"Nb": 1.41, "W": 1.02, "Ge": -0.79, "C": -1.77}, "mean_basin_volumes_Å3": {"Nb": 12.8, "W": 14.0, "Ge": 18.7, "C": 10.8}}, "structure": {"cell": {"a": 9.68, "b": 5.597, "c": 12.773, "beta": 104.61}, "sites": [["Nb", "8f", 0.1152, 0.0813, 0.0972], ["Nb", "8f", 0.2168, 0.0851, 0.4027], ["W", "8f", 0.0579, 0.4148, 0.917], ["Ge", "4e", 0, 0.8912, 0.25], ["Ge", "8f", 0.1547, 0.429, 0.2507], ["C", "4c", 0.25, 0.25, 0], ["C", "8f", 0.0842, 0.2476, 0.4999]], "relaxed_in": "r²SCAN", "starting_structure": "a calculated one from the Open Quantum Materials Database"}, "ground_state": {"method": "r²SCAN", "program": "our DFT code", "energy_above_hull_meV_per_atom": 60, "magnetic_order": "none"}, "run_times": {"this_property": ["Our DFT code, r²SCAN single point with Bader charges (24 atoms, 288 k-points): 58 s on 16 vCPUs (Intel Xeon)."]}}